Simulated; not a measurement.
{"property": "how strain changes a hop's barrier", "host": "rutile GeO2", "formula": "GeO2", "defect": "an interstitial Sb", "symbol": "Sb_i", "method": "Plane-wave PAW DFT, in a supercell of 144 sites with one k-point away from Γ, Gaussian smearing of 0.01 eV and no symmetry, at 0 K and without vibrations, dispersion or spin–orbit coupling. The starts are the lowest form and the highest saddle of the lowest path for long-range travel that a search with elastic bands had found in r²SCAN, without strain and with an older build. r²SCAN relaxed the atoms to 0.005 eV/Å without strain, and to 0.01 at each strain of the series. The saddle, to twice those forces, came from a minimum-mode search that tested its curvature and order once but not its ends, and was mostly followed by relaxations across that mode and our own Newton steps along it. HSE06 and PBEsol each moved the atoms again, without strain. Each method has its own lattice and elastic constants, and its cutoff's middle is 570 eV in r²SCAN, 510 eV in HSE06 and 510 eV in PBEsol. Each relaxed cell was searched for lower electronic states. A strained one starts from the unstrained structure and magnetic order, so another form may come lower under strain. Dipoles come from the stress less the perfect supercell's, averaged over the defect's own symmetry. Charged formation energies have Kumagai and Oba's correction, with r²SCAN's static permittivity and its slope in the strain. Their dipoles take the band edge's own slope, in place of the program's estimated offset. A barrier is a plain difference of energies.", "known_error": "This kind missed its check against measurements. The main methods missed five measured migration volumes, all small, by 93% of their mean size on average. Only one was in a host with a gap, germanium, where r²SCAN has the right sign but over twice the size. No saddle's anisotropy was checked. A migration volume can depend on the supercell's size, mostly in oxides and Ge. In r²SCAN a larger supercell changed 13 of 77 migration volumes by over 10% and 0.5 Å³, with a median of 19% among those. Ten of them were among the 32 in oxides, and two among the five in Ge.", "definitions": "Strain and stress are positive in tension. The conventional cell's a lies along x and its b in the plane of x and y, and tensors are listed as xx, yy, zz, yz, xz and xy. The elastic dipole is minus the formation energy's slope in the strain, with the atoms' chemical potentials fixed. The relaxation volume is that energy's slope in the pressure, where 1 Å³ is 6.24 meV/GPa. It's the crystal's change of volume at a fixed number of sites. An atom's listed neighbours are only its nearest, and may leave out bonds that are over about a tenth longer. A charged defect's values depend on where its electrons go, and have the Fermi level tied to the valence band's top unless they name the conduction band. Where a strain splits either edge, dipoles and slopes take its mean. The barrier is the saddle's energy over the lowest form's, which needn't lie beside it, and leaves out the defect's formation. The migration dipole is the saddle's less the mean over the lowest form's orientations, and a positive migration volume means that pressure raises the barrier. Under biaxial strain the crystal is a film on the named plane with a free face, and under uniaxial stress a bar along the named direction with free sides, both by linear elasticity. Slopes are for the printed orientation under each equivalent plane or direction. The series takes at each sign the one that lowers the energy most, as if the defect could turn, and does so for the form and the saddle separately, so it gives the easiest copy of this hop, which needn't be enough for long-range travel. The barrier's slopes hold only while a strain splits the lowest form's orientations by less than kT.", "notes": ["In its lowest form the added Sb has taken a site of Ge, and the lattice nearby has made room for the Ge that it ousted.", "Another saddle on the path lay within 0.15 eV of this one, and could become the highest under strain.", "This charge needn't be the stable one at a given Fermi level.", "At a biaxial strain of +2% in r²SCAN, the saddle may have changed its form, as an atom moved 0.33 Å."], "host_crystal": {"space_group": "P4_2/mnm", "a_b_c_Å": {"r²SCAN": [4.412, 4.412, 2.87], "HSE06": [4.408, 4.408, 2.861], "PBEsol": [4.428, 4.428, 2.884]}, "volume_per_atom_Å3": {"r²SCAN": 9.31, "HSE06": 9.27, "PBEsol": 9.42}, "bulk_modulus_GPa": {"r²SCAN": 241, "HSE06": 244, "PBEsol": 220}, "elastic_constants_in_r²SCAN_GPa": {"C11": 324, "C12": 181, "C13": 177, "C33": 581, "C44": 157, "C66": 259}, "band_gap_eV": {"r²SCAN": 2.5, "HSE06": 3.85, "PBEsol": 1.58}, "gap_under_pressure_meV_per_GPa": {"r²SCAN": 51.4, "HSE06": 52.8, "PBEsol": 51.4}}, "lowest_form": {"charge": 3, "net_spin_μB": 0, "structure_in_r²SCAN": {"point_group_within_0.1_Å": "2", "in_words": "One Sb has 6 O at 1.93 to 1.96 Å, and lies on a site of Ge, which in the perfect crystal has 6 neighbours at a mean 1.89 Å. One Ge lies between the sites, with 3 O at 1.77 to 1.82 Å, 1 O at 1.98 Å and 1 Ge at 2.25 Å. A second has the same distances. A site of Ge, which in the perfect crystal has 6 neighbours at a mean 1.89 Å, is empty, with 6 O at 2.11 to 2.17 Å from its middle.", "nearest_atoms_Å": ["Sb 0.00 0.00 -2.24", "Ge -0.25 -1.10 0.77", "Ge 0.25 1.10 0.77", "O 1.47 -1.51 0.71", "O -1.47 1.51 0.71", "O -0.96 -0.97 2.40", "O 0.96 0.97 2.40", "O -0.99 -0.97 -0.89", "O 0.99 0.97 -0.89", "O -0.89 -0.88 -3.72", "O 0.89 0.88 -3.72", "O -1.38 1.39 -2.15", "O 1.38 -1.39 -2.15", "O -1.20 -2.83 0.72", "O 1.20 2.83 0.72"]}, "Bader_charges_and_volumes_in_r²SCAN": "Sb +3.22 e and 8.2 Å³; Ge +1.97 e and 8.0 Å³; Ge +1.97 e and 8.0 Å³; the perfect host's Ge +2.61 e and 5.9 Å³; the perfect host's O -1.31 e and 11.0 Å³", "elastic_dipole_eV": {"r²SCAN": [46.8, 46.4, 55.2, 0.0, 0.0, -5.0], "HSE06": [47.0, 46.6, 55.6, 0.0, 0.0, -5.2], "PBEsol": [44.2, 43.2, 52.3, 0.0, 0.0, -4.4]}, "relaxation_volume_Å3": {"r²SCAN": 31.9, "HSE06": 31.6, "PBEsol": 32.7}, "relaxation_volume_with_the_Fermi_level_at_the_conduction_band_Å3": {"r²SCAN": 56.6, "HSE06": 57.0, "PBEsol": 57.4}}, "saddle": {"charge": 3, "net_spin_μB": 0, "structure_in_r²SCAN": {"point_group_within_0.1_Å": "1", "in_words": "One Sb lies between the sites, with 3 O at 1.94 to 2.02 Å, 1 O at 2.22 Å and 1 Ge at 2.57 Å. One O has 1 Ge at 1.75 Å and 1 Sb at 1.94 Å, and lies 0.49 Å from a site of O, which in the perfect crystal has 3 neighbours at a mean 1.89 Å. One Ge lies between the sites, with 4 O at 1.71 to 1.81 Å. A site of Ge, which in the perfect crystal has 6 neighbours at a mean 1.89 Å, is empty, with 6 O at 1.93 to 2.05 Å from its middle. The host's other largest moves are O by 0.44 Å.", "nearest_atoms_Å": ["Ge 0.48 1.67 -0.45", "O -0.73 -0.29 1.13", "Sb -0.01 -1.52 -0.19", "O -1.22 1.51 -0.51", "Ge 0.27 0.24 2.48", "O 1.25 1.12 1.01", "O 1.16 1.04 -1.94", "O 1.56 3.12 -0.51", "O 1.87 -1.12 -0.49", "O -0.65 -0.82 -1.97", "O -1.29 -3.25 -0.71", "Ge -2.19 -2.13 1.02"]}, "Bader_charges_and_volumes_in_r²SCAN": "Sb +2.18 e and 11.9 Å³; O -1.25 e and 10.4 Å³; Ge +2.49 e and 6.7 Å³", "elastic_dipole_eV": {"r²SCAN": [56.9, 45.7, 41.1, 8.9, 1.2, 3.8], "HSE06": [57.2, 47.6, 38.0, 8.3, 2.4, 5.9], "PBEsol": [53.9, 42.4, 43.3, 8.7, 1.3, 2.9]}, "relaxation_volume_Å3": {"r²SCAN": 33.1, "HSE06": 33.0, "PBEsol": 34.5}, "relaxation_volume_with_the_Fermi_level_at_the_conduction_band_Å3": {"r²SCAN": 57.8, "HSE06": 58.4, "PBEsol": 59.2}}, "hop": {"largest_moves_between_its_ends": "O by (0.4, 0.8, -0.5) Å and Sb by (-0.1, -0.8, 0.4) Å", "barrier_eV": {"r²SCAN": 2.81, "HSE06": 2.86, "PBEsol": 2.12}, "migration_dipole_eV": {"r²SCAN": [10.3, -0.9, -14.1, 8.9, 1.2, 3.8], "HSE06": [10.3, 0.7, -17.6, 8.3, 2.4, 5.9], "PBEsol": [10.2, -1.3, -9.1, 8.7, 1.3, 2.9]}, "migration_volume_Å3": {"r²SCAN": 1.2, "HSE06": 1.4, "PBEsol": 1.8}, "slopes_of_the_barrier": {"meV_per_%_of_biaxial_strain": {"(0 0 1)": {"r²SCAN": -180, "HSE06": -218, "PBEsol": -146}}, "meV_per_%_of_strain_under_uniaxial_stress": {"[1 0 0]": {"r²SCAN": -130, "HSE06": -129, "PBEsol": -123}, "[0 1 0]": {"r²SCAN": 35, "HSE06": 10, "PBEsol": 51}}}, "classical_rates_with_an_assumed_prefactor_of_1e13_per_s": {"at_400_°C": {"log10_of_hops_per_s": {"r²SCAN": -8.0, "HSE06": -8.4, "PBEsol": -2.9}, "factor_at_1_GPa_of_pressure": {"r²SCAN": 0.88, "HSE06": 0.86, "PBEsol": 0.83}, "range_of_the_methods_in_decades": 5.5}}}, "agreement_of_the_methods": "Each of the defect's volumes and slopes has 3 methods. Of the 8 that aren't close to zero, they agree on every sign, and their range is a median 5% of the largest size.", "series_in_r²SCAN": {"hydrostatic_pressure": {"volume_change_%": [-1.5, 0.0, 1.5], "pressure_GPa": [3.79, 0.0, -3.44], "lowest_form": {"mean_distance_from_Sb_to_its_6_nearest_O_Å": [1.937, 1.946, 1.954]}, "saddle": {"mean_distance_from_Sb_to_its_3_nearest_O_Å": [1.962, 1.967, 1.973]}, "barrier_eV": [2.822, 2.806, 2.77]}, "biaxial_strain_on_(0 0 1)": {"strain_%": [-2.0, -1.0, 0.0, 1.0, 2.0], "stress_GPa": [-8.91, -4.21, 0.0, 3.72, 6.98], "volume_change_per_unit_strain": 1.39, "lowest_form": {"mean_distance_from_Sb_to_its_6_nearest_O_Å": [1.931, 1.938, 1.946, 1.953, 1.96]}, "saddle": {"mean_distance_from_Sb_to_its_3_nearest_O_Å": [1.976, 1.974, 1.967, 1.964, 1.985]}, "barrier_eV": [3.024, 2.947, 2.806, 2.58, 2.238]}, "uniaxial_stress_along_[1 0 0]_unless_another_is_named": {"strain_%": [-1.0, 0.0, 1.0], "stress_GPa": [-2.09, 0.0, 2.06], "volume_change_per_unit_strain": 0.37, "lowest_form": {"direction": ["[0 1 0]", null, "[1 0 0]"], "mean_distance_from_Sb_to_its_6_nearest_O_Å": [1.943, 1.946, 1.947]}, "saddle": {"direction": ["[0 1 0]", null, "[1 0 0]"], "mean_distance_from_Sb_to_its_3_nearest_O_Å": [1.966, 1.967, 1.964]}, "barrier_eV": [2.77, 2.806, 2.681]}}, "run_times": ["r²SCAN relaxation and search for lower states of the perfect supercell, in the DFT code (144 atoms): 155 s on 8 vCPUs (Intel Xeon).", "r²SCAN relaxation and search for lower states, in the DFT code (145 atoms): 201 s on 8 vCPUs (AMD EPYC).", "r²SCAN relaxations and searches for lower states under strain of the perfect supercell, in the DFT code, 4 runs (144 atoms): 183 to 333 s each on 8 vCPUs (AMD EPYC).", "r²SCAN relaxations and searches for lower states under strain, in the DFT code (145 atoms): 1,318 s on 8 vCPUs (AMD EPYC 9755).", "r²SCAN saddle search and search for lower states, in the DFT code (145 atoms): 1,029 s on 8 vCPUs (AMD EPYC).", "r²SCAN saddle searches and searches for lower states under strain, in the DFT code (145 atoms): 2,710 s on 8 vCPUs (AMD EPYC 9755).", "HSE06 relaxation and search for lower states of the perfect supercell, in the DFT code (144 atoms): 21 s on one H200.", "HSE06 relaxation and search for lower states, in the DFT code (145 atoms): 25 s on one H100.", "HSE06 saddle search and search for lower states, in the DFT code (145 atoms): 40 s on one H100.", "PBEsol relaxation and search for lower states of the perfect supercell, in the DFT code (144 atoms): 51 s on 8 vCPUs (AMD EPYC).", "PBEsol relaxation and search for lower states, in the DFT code (145 atoms): 90 s on 8 vCPUs (Intel Xeon).", "PBEsol saddle search and search for lower states, in the DFT code (145 atoms): 241 s on 8 vCPUs (AMD EPYC 9755)."]}